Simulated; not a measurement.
{"formula": "SrAuSi3", "space_group": "I4mm", "property": "sound speeds, the Debye temperature, and rough estimates of the thermal conductivity", "method": {"name": "Christoffel's equation for sound, starting from the crystal as relaxed in revTPSS", "program": "VASP 6.6.1", "run_in": "revTPSS", "by_quantity": ["Debye temperature, longitudinal speed of sound, transverse speed of sound: revTPSS, from the elastic constants"], "in_general": "The elastic constants, from strained cells in the ground state's own method, give the speeds and the Debye temperature. Cahill's model gives the conductivity of a glass, and Slack's formula a rough one for the crystal, with no scattering calculated and the anharmonicity guessed from Poisson's ratio. In our test on 51 measured crystals, with r²SCAN's elastic constants, Slack's was typically off by a factor of 2.6, either way. The ground state's own program gives the stresses. Our own scripts fit the elastic constants to them, and apply the published formulas."}, "values": {"longitudinal_sound_speed_of_a_polycrystal_in_km/s": 4.86, "shear_sound_speed_of_a_polycrystal_in_km/s": 2.67, "Debye_mean_of_the_sound_speeds_in_km/s": 2.97, "highest_sound_speed_in_any_direction_in_km/s": 5.07, "lowest_sound_speed_in_any_direction_in_km/s": 2.42, "acoustic_impedance_of_a_polycrystal_in_MRayl": 31.3, "Debye_temperature_from_the_elastic_constants_in_K": 331, "least_lattice_thermal_conductivity_at_300_K_by_Cahill's_model_in_W/(m_K)": 0.73, "lattice_thermal_conductivity_at_300_K_by_Slack's_formula_in_W/(m_K)": null}, "structure": {"cell": {"a": 4.413, "c": 9.789}, "sites": [["Sr", "2a", 0, 0, 0], ["Au", "2a", 0, 0, 0.3664], ["Si", "2a", 0, 0, 0.6219], ["Si", "4b", 0, 0.5, 0.2432]], "relaxed_in": "revTPSS", "starting_structure": "a calculated one from the Materials Project"}, "notes_on_the_results": {"notes": ["Sound, from the elastic constants by VASP's revTPSS: in a polycrystal 4.86 km/s lengthwise and 2.67 in shear, from a bulk modulus of 90.7 GPa, a shear modulus of 45.9 GPa and a density of 6.43 g/cm³. Its acoustic impedance is 31.3 MRayl.", "The three waves' speeds in km/s are 4.65, 3.05 and 2.44 along a; 4.82, 3.05 and 3.05 along c. Over all directions they range from 2.42 to 5.07.", "Debye temperature: 331 K, from a mean speed of 2.97 km/s, which is over the single crystal's directions and weights the slowest waves most.", "Cahill's model gives 0.73 W/(m K) at 300 K for the conductivity that its lattice would have as a glass, which is roughly the least that it could have.", "In revTPSS it is a metal, whose electrons carry and scatter heat, so Slack's estimate is left out."]}, "run_times": {"this_calculation": ["The learned potential PET-OMat, finite-difference Hessian to precondition DFT's relaxation, 4 runs (5 atoms): 10 to 11 s each on 4 vCPUs (AMD EPYC), summing to 43 s.", "VASP, revTPSS relaxation in a fixed cell for the elastic constants, 2 runs (5 atoms, 15×15×15 k-mesh): 8.8 min (3 steps) and 23 min (6 steps) on 32 vCPUs.", "VASP, revTPSS relaxation in a fixed cell for the elastic constants, 2 runs (5 atoms, 15×15×15 k-mesh, 3 steps): 8.0 to 8.3 min each on 16 vCPUs (AMD EPYC).", "Together these used 21 vCPU-hours."]}}